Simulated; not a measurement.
{"formula": "Sr6NiRu2O12", "space_group": "C2/m", "property": "Bader charges", "method": {"name": "r²SCAN+U (U = 2.4 eV on Ni), with Bader's analysis of the density", "program": "our DFT code", "known_error": "In our tests on over 100 crystals, our DFT code's and VASP's mean charges of an element differed by 0.01 e in the median, and by about 0.3 e at most, in perchlorates, where our DFT code's match a calculation with all the electrons."}, "notes": ["Sites are numbered by element in the order of the structure's list, and are given only where an element's atoms differ by 0.05 e or more.", "A Bader charge is not an oxidation state: in a salt it's usually smaller, and in an alloy it also counts how the atoms share the space.", "Our own script averages the atoms' charges, and gives any maximum of the density on a bond between two like atoms of a non-metal or metalloid to those atoms.", "The remaining notes are on the crystal's structure and ground state.", "r²SCAN+U can choose the wrong magnetic order, or give one to a crystal that really has none."], "caution": "The crystal's structure or ground state is in some doubt; see the notes after the results.", "values": {"mean_charges_e": {"Sr": 1.6, "Ni": 1.35, "Ru": 2.08, "O": -1.26}, "charges_of_unlike_sites_e": {"O1": -1.17, "O2": -1.44, "O3": -1.3, "O4": -1.28, "O5": -1.18}, "mean_basin_volumes_Å3": {"Sr": 16.4, "Ni": 8.1, "Ru": 9.4, "O": 13.5}}, "structure": {"cell": {"a": 16.538, "b": 5.517, "c": 6.882, "beta": 113.59}, "sites": [["Sr", "4i", 0.112, 0, 0.7089], ["Sr", "4i", 0.2075, 0, 0.2907], ["Sr", "4i", 0.4516, 0, 0.7127], ["Ni", "2a", 0, 0, 0], ["Ru", "4i", 0.3339, 0, 0.0009], ["O", "4e", 0.25, 0.25, 0], ["O", "4i", 0.0561, 0, 0.3305], ["O", "4i", 0.2805, 0, 0.683], ["O", "4i", 0.3855, 0, 0.3162], ["O", "8j", 0.0859, 0.2581, 0.0001]], "relaxed_in": "r²SCAN+U (U = 2.4 eV on Ni)", "starting_structure": "a guess, made by putting other elements into another crystal's structure, and relaxing or resizing it with learned potentials"}, "ground_state": {"method": "r²SCAN+U", "program": "our DFT code", "energy_above_hull_meV_per_atom": 0, "magnetic_order": "antiferromagnetic"}, "notes_on_the_results": {"notes": ["The remaining notes are on the crystal's structure and ground state.", "The crystal has moments on Ru, which has no U, and in our tests on such compounds the gap in r²SCAN+U was typically a third of HSE06's.", "The ground state leaves out spin–orbit coupling, which is strong on Ru, and can change or remove the moments, and with them the order and any gap."]}, "run_times": {"this_property": ["Our DFT code, r²SCAN+U single point with Bader charges (42 atoms, 80 k-points, spin-polarised): 84 s on 16 vCPUs (AMD EPYC)."]}}